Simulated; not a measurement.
{"formula": "Pd7InSb2As2", "space_group": "I4/mmm", "property": "plasma frequency and Fermi velocity", "method": {"name": "r²SCAN", "program": "The DFT code and BoltzTraP2 26.3.1", "known_error": "In our tests on 28 metals, its plasma frequencies missed the measured ones by 13% in the median and were mostly too high, most of all in the magnets Fe and FeSn, at 1.7 and 2.6 times the measured."}, "notes": ["BoltzTraP2 interpolated the bands from 4000 irreducible k-points. The sums over the Fermi surface are at 300 K, without spin–orbit coupling. The plasma frequency is Drude's, unscreened. All electrons are taken to have one mean free path λ, which isn't calculated. Correlations that make electrons heavier are left out."], "structure": {"cell": {"a": 3.906, "c": 30.44}, "sites": [["Pd", "2a", 0, 0, 0], ["Pd", "4e", 0, 0, 0.1983], ["Pd", "8g", 0, 0.5, 0.0692], ["In", "2b", 0, 0, 0.5], ["Sb", "4e", 0, 0, 0.2862], ["As", "4e", 0, 0, 0.1172]], "relaxed_in": "r²SCAN", "starting_structure": "a calculated one from the Alexandria database"}, "values": {"plasma_frequency_eV": 4.5, "rms_fermi_velocity_1e5_m_per_s": 6.68, "resistivity_times_mean_free_path_1e-16_ohm_m2": 17.6, "lowest_plasma_frequency_eV": 2.22, "highest_plasma_frequency_eV": 5.28, "resistivity_times_mean_free_path_along_best_axis_1e-16_ohm_m2": 13.1, "resistivity_times_mean_free_path_along_worst_axis_1e-16_ohm_m2": 55.8}, "ground_state": {"method": "r²SCAN", "program": "dft", "energy_above_hull_meV_per_atom": 70, "magnetic_order": "none"}, "notes_on_the_results": {"notes": ["The plasma frequency is 5.28 eV in the ab plane and 2.22 along c, with a root mean square of 4.50. On their own k-mesh, these sums have 0.34 states per eV and atom at the Fermi level.", "The resistivity times λ is 13.1 × 10⁻¹⁶ Ω m² in the ab plane and 55.8 along c, with a harmonic mean of 17.6."]}, "run_times": {"this_property": ["r²SCAN single point with band energies (12 atoms, 200 k-points, bands at 40 k-points): 21 s on 4 vCPUs (AMD EPYC).", "r²SCAN single point with band energies, 15 runs (12 atoms, 200 k-points): from 17 s (bands at 119 k-points) to 72 s (bands at 218 k-points) on 16 vCPUs, summing to 9.7 min.", "BoltzTraP2, band interpolation and Boltzmann transport, 5 runs (12 atoms, 13 bands): from 4 s (40 irreducible k-points) to 18 s (1,419 irreducible k-points) on 4 vCPUs (AMD EPYC), summing to 43 s.", "BoltzTraP2, band interpolation and Boltzmann transport (12 atoms, 13 bands, 4,000 irreducible k-points): 3.3 min on 32 vCPUs (AMD EPYC).", "Together these used 4.4 vCPU-hours."]}}